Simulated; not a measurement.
{"formula": "BaPu4S8", "space_group": "C2/m", "property": "magnetic ground state among collinear orders", "method": {"name": "r²SCAN+rVV10", "program": "dft", "known_error": "On compounds of Ce, Yb and the actinides in our tests, it told rightly whether a magnet has a net moment or is an antiferromagnet in 29 of 41, and gave moments to 30 of 43 that have no magnetic order."}, "notes": ["The moments are spins alone, and a site's is that within a sphere whose radius is about 0.4 of its atom's shortest bond.", "A label such as Pu1 counts that element's sites, in the structure's order.", "The values with spin–orbit coupling rest on a further run, with no atom moved and the spins started along c. All the others leave it out. A small change in an actinide's spin doesn't show that the coupling matters little.", "The polarisation is averaged over about 0.1 eV.", "A partly filled 5f shell has several states in r²SCAN, and a calculation can end in one that is up to 0.1 eV per atom above the lowest, with another gap and another ranking of the magnetic orders.", "The moments on plutonium are the spins alone, without the orbital moment, which opposes the spin and is usually as large or larger. The real moments on plutonium, and their order, may be quite different, or they may vanish. With five 5f electrons plutonium's real moment is about 1 μB at most, and with six it is zero, so a larger spin here doesn't mean a larger real moment.", "r²SCAN+rVV10 can give a metal moments that are too large, or that the real one lacks, and can choose the wrong order."], "caution": "Some of these results are doubtful; see the notes after them.", "structure": {"cell": {"a": 13.952, "b": 8.113, "c": 10.033, "beta": 132.87}, "sites": [["Ba", "2a", 0, 0, 0], ["Pu", "4h", 0, 0.2543, 0.5], ["Pu", "4i", 0.2714, 0, 0.5392], ["S", "4i", 0.0038, 0, 0.322], ["S", "4i", 0.4758, 0, 0.2946], ["S", "8j", 0.2365, 0.2321, 0.3068]], "relaxed_in": "r²SCAN+rVV10", "starting_structure": "a calculated one from the Alexandria database"}, "values": {"magnetic_order": "ferromagnetic", "kind_of_order_is_decided_in_this_method": false, "net_moment_μB_per_formula_unit": 18.0, "magnetisation_T": 0.5, "site_moments_μB": {"Pu1": 4.39, "Pu2": 4.36, "S1": -0.11, "S2": -0.14, "S3": -0.09}, "spin_polarisation_at_fermi_level_percent": 100, "whole_band_gap_of_the_insulating_spin_eV": 3.22, "with_spin_orbit": {"sizes_of_spin_moments_μB": {"Pu": 4.17}, "net_spin_moment_μB_per_formula_unit": 17.38}, "without_it_on_the_same_k_points": {"sizes_of_spin_moments_μB": {"Pu": 4.38}, "net_spin_moment_μB_per_formula_unit": 18.0}, "list_of_orders": [{"order": "parallel spins", "energy_meV_per_magnetic_atom": 0}, {"order": "spins opposed in none of the Pu1–Pu1 pairs at 3.99 Å, none of the Pu1–Pu2 pairs at 4.00 Å, none at 4.09 Å and all of the Pu2–Pu2 pairs at 6.78 Å", "energy_meV_per_magnetic_atom": 0.3}, {"order": "spins opposed in none of the Pu1–Pu1 pairs at 3.99 Å, none of the Pu1–Pu2 pairs at 4.00 Å, half at 4.09 Å and none of the Pu2–Pu2 pairs at 6.78 Å", "energy_meV_per_magnetic_atom": 15.8}, {"order": "spins opposed in all of the Pu1–Pu1 pairs at 3.99 Å, half of the Pu1–Pu2 pairs at 4.00 Å, none at 4.09 Å and none of the Pu2–Pu2 pairs at 6.78 Å", "energy_meV_per_magnetic_atom": 18.9}]}, "ground_state": {"method": "r²SCAN+rVV10", "program": "dft", "energy_above_hull_meV_per_atom": 116}, "notes_on_the_results": {"notes": ["By their coarse meshes of k-points, the list's energies can be several meV off.", "The magnetic order is undecided, since the lowest states are too close to rank with confidence. One of them has opposed spins and no net moment, and the values are for another.", "This is the lowest state found from 22 collinear starts. The list's distances and energies, per Pu, are from rougher runs with fewer k-points, on the structure relaxed from parallel spins. With the full k-points, and relaxed only where that promised a gain, the best other state lies 0.3 meV per Pu higher. The list leaves out further states, from +20 up.", "It is a half-metal, with its gap in the minority spin. r²SCAN puts the filled 5f levels of plutonium too high and the empty ones too low, which can close a gap, and then makes its magnetic order and spin polarisation unreliable."]}}